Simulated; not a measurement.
{"formula": "InGaF4", "space_group": "C2/m", "property": "band gap", "method": {"name": "HSE06, without phonons or spin–orbit coupling, but for the values that name the coupling", "program": "dft", "known_error": "In our tests on 31 oxides and halides of Zn, Cd, Ga, In, Ge, Sn or Sb, HSE06's gap was nearly always narrower than the measured one, by 0.55 eV on average."}, "notes": ["Coordinates of k are in the reciprocal axes of the conventional cell."], "values": {"band_gap_eV": 3.32, "gap_type": "indirect", "valence_top_at": "zone-boundary point k = (0, 0, 0.5)", "conduction_bottom_at": "zone-boundary point k = (0, 1, 0)", "least_direct_gap_eV": 3.55, "least_direct_gap_at": "zone-boundary point k = (0, 0, 0.5)", "band_gap_with_spin_orbit_eV": 3.3}, "structure": {"cell": {"a": 7.504, "b": 7.32, "c": 7.323, "beta": 120.02}, "sites": [["In", "4i", 0.2559, 0, 0.4855], ["Ga", "4e", 0.25, 0.25, 0], ["F", "4g", 0, 0.1964, 0], ["F", "4i", 0.2615, 0, 0.9225], ["F", "8j", 0.1016, 0.3097, 0.7172]], "relaxed_in": "r²SCAN", "starting_structure": "a calculated one from the Open Quantum Materials Database"}, "ground_state": {"method": "r²SCAN", "program": "dft", "energy_above_hull_meV_per_atom": 11, "band_gap_eV": 2.87, "magnetic_order": "none"}, "notes_on_the_results": {"notes": ["The gap with spin–orbit coupling is HSE06's, less the 0.02 eV that the coupling takes from the gap in r²SCAN on this structure.", "The remaining notes are on the crystal's structure and ground state.", "The crystal lies 11 meV per atom above another structure of this formula, one from OQMD in space group C2/c."]}, "run_times": {"this_property": ["HSE06 single point with band energies (12 atoms, 75 k-points, bands at 4 k-points): 18 s on 16 vCPUs (AMD EPYC).", "r²SCAN+SOC single point with band energies (12 atoms, 60 k-points, with a search for the band edges over many further k-points): 12 s on 16 vCPUs (AMD EPYC).", "Together these used 8.0 vCPU-minutes.", "Of these, the runs added for a study of the band edges with spin–orbit coupling (methods run: r²SCAN+SOC) used 3.2 vCPU-minutes.", "A calculation may also rest on runs that weren't added for it."]}}